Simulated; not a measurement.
{"formula": "B2SO6", "space_group": "Ibam", "property": "lattice thermal conductivity", "of": {"temperature_K": 300}, "method": {"name": "the phonons' Boltzmann equation with three-phonon, four-phonon and isotope scattering, and wave-like tunnelling between branches, on forces from r²SCAN", "program": "The DFT code, phono3py 4.13 and FourPhonon 1.3, with our own scripts for the force constants", "known_error": "In our test of r²SCAN near 300 K on 44 crystals that are bonded in three dimensions, it lay typically 13% above single crystals' measured values and 50% above polycrystals', and one in ten was off by a factor of 2."}, "notes": ["The crystal is taken as perfectly ordered, and any mixing of its elements on one kind of site, as in a solid solution, would usually lower the conductivity, and greatly if their masses differ widely.", "The conductivity is a mean over directions, for the perfect lattice as it is at 0 K, whether or not that survives to this temperature.", "The force constants were fitted to the forces in 78 randomly displaced supercells, with Born charges found by perturbation theory with r²SCAN.", "The strongest bonds set the cubic forces' share, which says little of a loosely held atom.", "The carriers' medians are weighted by the heat that each mode carries, and that of the free path needn't be the product of the other two. These medians follow whichever modes still carry the heat, so more scattering can raise them.", "Branches are counted from the lowest at each wavevector.", "The phonons' mesh has 450 wavevectors, and a listed mode's share of the heat is that of all its equivalent wavevectors together. The modes nearest Γ also stand for the longer waves that the mesh misses, so their shares, and those of the lowest frequencies, depend on the mesh.", "Tunnelling between branches is in the conductivity, and is left out of the shares of the heat and of the medians.", "An element's sites are numbered in the order in which the structure lists them.", "Wavevectors q are in the reciprocal axes of the conventional cell.", "The remaining notes are on the crystal's structure and ground state.", "The gap in r²SCAN is typically 20 to 30% too narrow, by our tests."], "values": {"conductivity_W_per_m_K": 8.6, "conductivity_by_axis_W_per_m_K": {"a": 7.8, "b": 7.9, "c": 9.9}, "isotopically_pure_conductivity_W_per_m_K": 8.6, "conductivity_in_100_nm_grains_W_per_m_K": 6.8, "conductivity_by_axis_within_one_100_nm_grain_W_per_m_K": {"a": 6.0, "b": 5.9, "c": 8.4}, "frequency_below_which_heat_is_carried_in_100_nm_grains_cm-1": {"50%": 138, "90%": 369}, "percent_of_heat_by_the_lowest_three_branches_in_100_nm_grains": 40, "lattice_thermal_diffusivity_mm2_per_s": 3.7, "isochoric_heat_capacity_MJ_per_m3_K": 2.3, "heat_carriers": {"median_free_path_nm": 14, "median_speed_km_per_s": 4.3, "median_lifetime_ps": 3.0, "percent_of_heat_capacity_that_carries_half_the_heat": 2.5}, "frequency_below_which_heat_is_carried_cm-1": {"50%": 113, "90%": 328}, "percent_of_heat_by_frequency_cm-1": {"0 to 50": 9, "50 to 100": 35, "100 to 150": 18, "150 to 200": 12, "200 to 250": 7, "250 to 300": 6, "300 to 350": 4, "350 to 400": 1, "400 to 450": 2, "over 450": 5}, "percent_of_heat_by_branch": {"1": 22, "2": 17, "3": 9, "4": 11, "5": 8, "6": 4, "7 to 54": 29}, "modes_that_carry_the_most_heat": [{"branch": 2, "at": "q = (1/9, 1/5, 0)", "equivalent_wavevectors": 4, "frequency_cm-1": 54, "speed_km_per_s": 4.7, "lifetime_ps": 30, "percent_of_heat": 2.9}, {"branch": 4, "at": "q = (1/9, 1/5, 0)", "equivalent_wavevectors": 4, "frequency_cm-1": 79, "speed_km_per_s": 7.1, "lifetime_ps": 9.9, "percent_of_heat": 2.2}, {"branch": 2, "at": "q = (1/9, 1/5, 1/5)", "equivalent_wavevectors": 8, "frequency_cm-1": 69, "speed_km_per_s": 4.6, "lifetime_ps": 12, "percent_of_heat": 2.0}, {"branch": 3, "at": "q = (0, 1/5, 0)", "equivalent_wavevectors": 2, "frequency_cm-1": 57, "speed_km_per_s": 8.1, "lifetime_ps": 14, "percent_of_heat": 1.9}, {"branch": 4, "at": "q = (0, 0, 1/5)", "equivalent_wavevectors": 2, "frequency_cm-1": 77, "speed_km_per_s": 9.2, "lifetime_ps": 8.2, "percent_of_heat": 1.9}, {"branch": 1, "at": "q = (0, 1/5, 0)", "equivalent_wavevectors": 2, "frequency_cm-1": 34, "speed_km_per_s": 4.8, "lifetime_ps": 39, "percent_of_heat": 1.9}, {"branch": 2, "at": "q = (0, 1/5, 1/5)", "equivalent_wavevectors": 4, "frequency_cm-1": 50, "speed_km_per_s": 4.3, "lifetime_ps": 23, "percent_of_heat": 1.8}, {"branch": 1, "at": "q = (1/9, 0, 1/5)", "equivalent_wavevectors": 4, "frequency_cm-1": 58, "speed_km_per_s": 5.0, "lifetime_ps": 16, "percent_of_heat": 1.7}], "heat_capacity_weighted_anharmonic_linewidth_percent_of_frequency": 3.5, "cubic_forces_at_classical_thermal_displacements_percent_of_harmonic": 12, "four_phonon_percent_of_heat_carrying_phonons_scattering": 14, "tunnelling_percent_of_conductivity": 8}, "structure": {"cell": {"a": 4.415, "b": 9.622, "c": 8.169}, "sites": [["B", "8j", 0.1111, 0.1844, 0], ["S", "4a", 0, 0, 0.25], ["O", "8j", 0.1998, 0.7979, 0], ["O", "16k", 0.2054, 0.0861, 0.1488]], "relaxed_in": "r²SCAN", "starting_structure": "a calculated one from the Alexandria database"}, "ground_state": {"method": "r²SCAN", "program": "dft", "energy_above_hull_meV_per_atom": 34, "magnetic_order": "none"}, "notes_on_the_results": {"notes": ["The conductivity would be 24% higher without four-phonon scattering, and 1% lower in the relaxation-time approximation.", "Our own correction for the longest sound waves, which phono3py's mesh samples poorly, gives 10% of the conductivity.", "The grains' walls are taken to scatter every phonon. The conductivity in grains includes 0.70 W/(m K) of tunnelling, which was calculated again with the walls' scattering added to the modes' widths. The values by axis within one grain include tunnelling.", "Tunnelling isn't calculated again for the mean values without four-phonon scattering and with one isotope of each element, but is held at 0.70 W/(m K).", "By the fitted force constants, the lowest optical mode at Γ is 55 cm⁻¹, with 75% of its kinetic energy on O (38% on O1 and 37% on O2) and 16% on S; and the lowest mode of the waves that double the cell, at q = (0, 1/2, 1/2), is 87 cm⁻¹, with 72% of its kinetic energy on O (44% on O2 and 29% on O1), 16% on S and 12% on B. A mode can be low because its atoms are heavy, so these shares needn't show which atom is held most loosely.", "A separate calculation of its harmonic spectrum, by frozen waves, found no imaginary mode at its own wavevectors."]}, "run_times": {"this_property": ["Drawing of randomly displaced supercells: 2 s on 4 vCPUs (AMD EPYC).", "r²SCAN single point, 32 runs: from 9 s (72 atoms, 4 k-points) to 19 s (54 atoms, 2×2×2 k-mesh) on 4 vCPUs (AMD EPYC), summing to 7.2 min.", "r²SCAN single point, 50 runs: from 6 s (90 atoms, 4 k-points) to 15 s (90 atoms, 2×2×2 k-mesh) on 16 vCPUs (AMD EPYC), summing to 6.9 min.", "r²SCAN DFPT permittivity and Born charges with their ground state (18 atoms, 72 k-points, further k-points of its own for the field's response): 10 s on 16 vCPUs (AMD EPYC).", "phono3py and FourPhonon, phonon Boltzmann transport with three-phonon scattering and randomly sampled four-phonon processes, after a fit of force constants to given forces (18 atoms, 450 three-phonon q-points): 4.2 min on 16 vCPUs (AMD EPYC).", "Together these used 3.5 vCPU-hours."]}}